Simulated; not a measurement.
{"film": "amorphous InGaZnO₄", "defect": "an oxygen vacancy", "method": "Plane-wave PAW DFT in VASP 6.6.1, with the potentials In_d, Ga_d_GW, Zn, O and H, at 450 eV, in a periodic amorphous cell of about 72 metal atoms, made self-consistent at the one k-point (¼, ¼, ¼). Each run begins with a rough one in PBEsol, which in a charged cell gives a BRMIX warning, as it starts from neutral atoms. Every run is a single point at a structure that r²SCAN relaxed in our DFT code, in a cell that a learned potential had quenched. A defect's structure is a minimum from a search about one site. It needn't be the lowest there, nor its charge the stable one. The cell has one defect for about 100 O, and a uniform background cancels any charge. Its O are matched to the perfect film's by the least movement, which also names any vacant site, and a distance from the defect is from the nearest of that site and its H. The O K edge is the absorption of X-rays by one O's 1s electron, in the dipole approximation, as the mean of three polarisations. The cell is made self-consistent, without spin, with a whole 1s electron or half of one taken from that O and from the cell, in the meta-GGA r²SCAN or LAK. With that density held, the empty levels are found at four special k-points. A line's energy is its level, plus the cost in total energy of the whole hole in the same functional, plus one constant for each method, which puts crystalline ZnO's highest peak at 537.6 eV, the median of seven published spectra, which span 1.1 eV. Lines are Gaussians, 1 eV wide at half height, and there are no vibrations or excitations of a second electron. Everything is for 528 to 548 eV. The edge is where the cross-section first reaches 0.25 Mb, the mean energy is weighted by it, and a peak is a maximum that stands out by 3% of the highest. An initial-state shift is the depth of r²SCAN's 1s level with no hole, less the mean in the perfect cell. For that, the levels of the half of the atoms that lie furthest from the defect are aligned with the perfect cell's. The O is the hydroxyl's, or at a vacancy the one within 4 Å whose level the vacancy changes most, up or down. It's compared with the O at the same site of the perfect film. A film's spectrum would be the mean over all its O. The initial-state shifts aren't corrected for the charged defect's periodic images or background. In, Ga and Zn count as bonded to O within 2.65, 2.35 and 2.5 Å, and to H within 2.45, 2.2 and 2.25, and H to O within 1.3.", "film's_making": "The film is modelled by 8 cubic, periodic and stoichiometric cells of 168 atoms, with no surface and no hydrogen of their own. A learned potential cooled each from a melt, at 10 K/ps from 1,900 to 700 K, at no pressure. r²SCAN relaxed the cells to zero pressure, though a cube keeps a shear stress of about 1 GPa, and aged them: it put a vacancy (neutral, and +2) or a proton at each O, or a hydride beside each metal atom, relaxed, undid that and relaxed again, and kept any form that was over 0.04 eV lower with no O–O or metal–metal bond. A wider search can still find lower ones. A sputtered or ALD film isn't made so, and its structure may differ.", "known_errors": "At three sites in r²SCAN with a whole hole, a 3×3×3 mesh in place of the four k-points changed the cross-section by 1% on average, and moved the edge and peaks by at most 0.1 eV, though a faint peak can come or go. No larger cell was tried, and no second code has repeated a spectrum.", "lab_check": "Six measured peaks of crystalline β-Ga₂O₃, In₂O₃ and Mg(OH)₂ were compared with our nearest ones. On the scale that we had fixed beforehand, from the highest peaks of ZnO and MgO, r²SCAN's with a whole hole were 1.0 eV off on average, or 30% of the peaks' spacing, which misses our bar of 15%. That matched different peaks of MgO, so after seeing the spectra we set the scale here on ZnO alone. On it the miss is 0.5 eV (15%) with a whole hole in either functional, which is no fresh test. Half a hole does as well on the oxides, but gives no separate first peak in the hydroxide. The heights weren't checked, and we found no measured spectrum of a film like these or of a defect.", "series": "O K edges: oxygen vacancies in amorphous InGaZnO₄", "cell": {"name": "cell 1, site 157, from a later search", "atoms_with_no_defect": "In24 Ga24 Zn24 O96", "side_Å": 12.93, "film's_density_g/cm³": 5.84}, "charge": "+2", "metals_about_the_vacant_site_in_the_perfect_film": "Zn4", "atoms_within_4_Å_of_the_defect_or_described_below,_by_their_numbers_in_this_cell,_xyz_in_Å": "the vacant site: 0.00 0.00 0.00; Zn 60: 0.48 1.10 1.92; O 145: 1.88 -0.12 1.30; Zn 49: 2.19 -0.92 -0.36; Zn 48: -1.03 1.83 -1.16; O 156: -2.53 -0.65 0.56; O 87: -1.99 0.46 -2.08; O 106: -1.73 2.36 0.48; O 144: 2.34 -0.10 -2.06; O 95: -0.58 -2.90 -1.26; O 85: 0.32 2.42 -2.24; Zn 64: -2.01 -2.26 1.40; Zn 62: -2.84 1.09 1.51; O 131: 1.66 2.53 1.54; O 124: -1.08 1.33 2.96; Ga 47: -3.30 -0.41 -1.11; O 102: 2.82 -2.64 -0.74; O 136: 1.09 -2.68 2.67; In 15: 3.50 1.48 1.11", "O": "atom 95", "is": "the most changed O within 4 Å", "neighbours_(and_how_many_O_each_metal_has)": "Ga at 1.84 Å (4 O), Zn at 2.02 Å (4 O), In at 2.11 Å (5 O)", "from_the_defect_Å": 3.22, "in_the_perfect_film": "Ga at 1.90 Å (4 O), Zn at 1.93 Å (3 O), Zn at 2.14 Å (4 O), In at 2.19 Å (5 O)", "moved_from_there_Å": 0.15, "initial-state_shift_in_r²SCAN_eV": -0.06, "of_which_the_change_from_the_perfect_film_eV": -0.95, "absorption_in_the_perfect_film": {"cross-section_in_Mb_at_every_0.5_eV_from_528_eV": {"r²SCAN, whole hole": "0.00 0.00 0.00 0.00 0.00 0.00 0.00 0.03 0.09 0.22 0.48 0.88 1.39 1.72 1.50 1.07 0.80 0.66 0.56 0.47 0.43 0.40 0.38 0.40 0.45 0.47 0.49 0.49 0.42 0.38 0.39 0.43 0.50 0.50 0.46 0.42 0.42 0.42 0.38 0.38 0.39", "r²SCAN, half a hole": "0.00 0.00 0.00 0.00 0.00 0.00 0.01 0.05 0.13 0.26 0.43 0.71 1.13 1.47 1.59 1.51 1.27 1.04 0.82 0.65 0.57 0.49 0.46 0.48 0.53 0.58 0.61 0.55 0.48 0.45 0.46 0.52 0.57 0.56 0.52 0.51 0.50 0.46 0.44 0.44 0.45", "LAK, whole hole": "0.00 0.00 0.00 0.00 0.00 0.00 0.01 0.04 0.11 0.27 0.56 0.96 1.42 1.61 1.36 1.00 0.76 0.64 0.54 0.45 0.40 0.38 0.36 0.39 0.43 0.46 0.49 0.47 0.40 0.37 0.37 0.41 0.47 0.48 0.44 0.41 0.42 0.41 0.38 0.37 0.38"}, "peaks_in_eV_(and_Mb)": {"r²SCAN, whole hole": "534.5 (1.72), 541.2 (0.50), 544.3 (0.51)", "r²SCAN, half a hole": "535.0 (1.60), 540.9 (0.61), 544.1 (0.57)", "LAK, whole hole": "534.4 (1.61), 541.2 (0.49), 544.3 (0.48)"}, "edge_eV": {"r²SCAN, whole hole": 532.57, "r²SCAN, half a hole": 532.45, "LAK, whole hole": 532.45}, "mean_energy_eV": {"r²SCAN, whole hole": 538.66, "r²SCAN, half a hole": 538.85, "LAK, whole hole": 538.59}}, "absorption_with_the_defect": {"cross-section_in_Mb_at_every_0.5_eV_from_528_eV": {"r²SCAN, whole hole": "0.00 0.00 0.00 0.00 0.01 0.04 0.10 0.21 0.34 0.53 0.84 1.30 1.53 1.24 0.88 0.65 0.49 0.41 0.35 0.36 0.41 0.46 0.52 0.54 0.49 0.45 0.40 0.37 0.35 0.34 0.40 0.51 0.57 0.56 0.55 0.53 0.48 0.47 0.48 0.48 0.49", "r²SCAN, half a hole": "0.00 0.00 0.00 0.00 0.02 0.06 0.13 0.22 0.30 0.44 0.68 1.08 1.47 1.60 1.35 0.99 0.75 0.58 0.48 0.46 0.48 0.53 0.60 0.60 0.58 0.53 0.48 0.44 0.39 0.40 0.49 0.56 0.61 0.65 0.64 0.58 0.55 0.56 0.56 0.56 0.55", "LAK, whole hole": "0.00 0.00 0.00 0.00 0.01 0.04 0.11 0.21 0.36 0.57 0.92 1.38 1.48 1.13 0.79 0.60 0.48 0.38 0.32 0.34 0.42 0.46 0.50 0.52 0.47 0.44 0.40 0.36 0.34 0.33 0.38 0.49 0.56 0.55 0.54 0.52 0.48 0.46 0.46 0.47 0.47"}, "peaks_in_eV_(and_Mb)": {"r²SCAN, whole hole": "533.9 (1.53), 539.4 (0.54), 544.1 (0.57)", "r²SCAN, half a hole": "534.4 (1.61), 539.3 (0.61), 544.7 (0.66)", "LAK, whole hole": "533.8 (1.51), 539.3 (0.52), 544.1 (0.56)"}, "edge_eV": {"r²SCAN, whole hole": 531.67, "r²SCAN, half a hole": 531.7, "LAK, whole hole": 531.64}, "mean_energy_eV": {"r²SCAN, whole hole": 538.74, "r²SCAN, half a hole": 538.87, "LAK, whole hole": 538.69}}, "change_from_the_perfect_film_eV": {"edge": {"r²SCAN, whole hole": -0.9, "r²SCAN, half a hole": -0.75, "LAK, whole hole": -0.82}, "mean energy": {"r²SCAN, whole hole": 0.09, "r²SCAN, half a hole": 0.02, "LAK, whole hole": 0.1}}, "run_times": ["r²SCAN ground state, with core levels and field gradients, in VASP, 2 runs (167 to 168 atoms): 577 to 638 s each on 16 vCPUs (AMD EPYC, Intel Xeon).", "r²SCAN single point with a core hole, and its absorption at that density, in VASP, 2 runs (167 to 168 atoms): 2,153 to 2,216 s each on 16 vCPUs (AMD EPYC, Intel Xeon).", "r²SCAN single point with half a core hole, and its absorption at that density, in VASP, 2 runs (167 to 168 atoms): 1,958 to 3,463 s each on 16 vCPUs (AMD EPYC, Intel Xeon).", "LAK single point with a core hole, and its absorption at that density, in VASP, 2 runs (167 to 168 atoms): 2,185 to 2,391 s each on 16 vCPUs (AMD EPYC, Intel Xeon).", "LAK ground state, with core levels and field gradients, in VASP, 2 runs (167 to 168 atoms): 547 to 651 s each on 16 vCPUs (AMD EPYC)."]}